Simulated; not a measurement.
{"defect": "interstitial H", "place": "2.1 Å into the amorphous HfO₂ from interface 1, amorphous In₂O₃ under amorphous HfO₂", "stack": "amorphous HfO₂ on amorphous In₂O₃", "series": ["interstitial H in a stack of amorphous HfO₂ on amorphous In₂O₃, by its depth at interface 1, amorphous In₂O₃ under amorphous HfO₂"], "model": "The clean cell has 250 atoms and is 11.0 × 11.0 Å in the plane. It repeats 14 Å of amorphous In₂O₃ and 12 Å of amorphous HfO₂, with no vacuum. The periodic stack has 14 Å of amorphous In₂O₃ and 12 Å of amorphous HfO₂, with two abrupt interfaces and no hydrogen. Both glasses were melted and quenched together, with walls to keep their cations from mixing, on the learned potential NEP89, and then annealed on the learned potential PET-MAD, while a restraint kept the layers from polarising along the normal. This one was chosen from 8 that r²SCAN relaxed, by their energies, gaps, built-in fields and odd coordinations. r²SCAN aged it by keeping whichever of 420 local disturbances lowered it without ordering the glass further, and relaxed its atoms and its period at a fixed area. It is one model of many possible local structures.", "method": "Plane-wave PAW DFT in our DFT code, with waves that fade out about a cutoff of 510 eV and end at 561, the one k-point (¼, ¼, ¼) and 0.01 eV of Gaussian smearing. The meta-GGA r²SCAN and the screened hybrid HSE06 each relaxed all the atoms, at a fixed lattice. The learned potential PET-MAD, which knows no charge, relaxed 74 starts near this site and proposed 32 forms. Rough neutral single points, and then the relaxed states' orbitals, suggested which charges could be stable with the Fermi level between about -0.3 and 3.6 eV on HSE06's scale below. No charge past ±4 was tried, nor past ±2 in a cell that differs from the clean one only by an O atom or an added H. r²SCAN relaxed the likeliest forms, and some that were built by rule, with the charge +1, 0 or −1. In each charge that it held, it also relaxed any new form among the lowest two that another learned potential found from those forms and 32 or more distortions. That search had two rounds, whose starts and forms are counted together, repeats included. The second had more and other distortions, and handed up to twice as many forms to r²SCAN. HSE06 relaxed the lowest of them and further starts, with the charge +1, 0 or −1. Each charge's lowest state was then solved again, in every functional, with a free spin and a search for lower electronic states. A charge counts only if it stays at the defect. Its periodic images are removed by this study's own solution of Komsa and Pasquarello's model, with a Gaussian charge and a fitted dipole between layers of calculated permittivity, lined up at the far atoms. As a check, HSE06 relaxed each state again in a cell of twice the area, without that search. A layer's band edges are calculated apart, in the same functional on a k-mesh, and lined up by the potential at its inner atoms. They are the bulk material's, and lack a thin layer's confinement, though a monolayer's are those of the lone sheet. A crystal's have r²SCAN's shift from spin–orbit coupling, which nothing else has, and a glass's lie in the tails of its bands. No energy has vibrations or temperature.", "known_errors": "Against 10 measured levels of dangling bonds at Si and SiC under SiO₂, HSE06 was 0.58 eV off on average (28% of the gap). That failed our check, as it did no better between like cases than predicting no change. On Si its +1/0 levels were on average 0.31 eV too low (28%), and its 0/−1 levels 0.13 eV too high (12%). On SiC those of a C adatom over a second-layer C, which may not be the measured centre, were 2.01 eV too high (62%). Against 46 measured levels of main-group defects in bulk crystals, placed in the middle of such stacks' channels, HSE06 gave a value for 43, and was 0.13 eV off on average (7% of the gap). That missed our marks, but beat predicting no change between like cases. Against 24 measured levels of transition metals placed likewise, HSE06 was 0.18 eV off on average (13% of the gap). That passed our check. Against 9 measured levels in insulators, which are less surely assigned, HSE06 gave a value for 7, and was 0.54 eV off on average (8% of the insulator's calculated gap), mostly too low. That missed our marks, but beat predicting no change between like cases. Against 36 measured valence offsets at insulators, HSE06 was 0.73 eV off on average (36% of their size), mostly too low. That missed our marks, but beat predicting no change between like cases. HSE06's isotropic hyperfine couplings were a median of 22% from 9 measured ones. That missed our marks, but beat predicting no change between like cases. A 4×4 k-mesh moved r²SCAN's formation energies of seven defects by up to 0.03 eV (about 1%) in a stack on Si that is 12 Å wide, and a Si vacancy's by 0.18 eV (about 5%) in one of 11 Å. The search for forms had one round unless the method says two, and it can miss a lower one, above all in a glass. After one round, a harder search put some charge over 0.1 eV lower in r²SCAN in 18 of 70 random defects, by 0.55 eV on average (19% of those formation energies) and up to 1.3. After two, a third round did so in 8 of 50 others, by 0.47 eV on average (23% of those formation energies) and up to 1.0. A state with fewer than two unpaired electrons had our DFT code's light search for lower electronic states, and its standard one lowered none of 180 such states. In 139 defects, VASP's r²SCAN levels on the same structures differed by 0.02 eV on average (0.8% of the first layer's HSE06 gap).", "notes": ["In a cell of twice the area, charge −1 relaxed to other bonds, which is part of its change there.", "The defect may have further levels in its own layer's wider gap, since a charge whose orbital lies in the bands of amorphous In₂O₃ can't be kept on it here.", "In charge −1 it lies 0.3 Å into the amorphous HfO₂ from interface 1, amorphous In₂O₃ under amorphous HfO₂.", "At a level outside the gap of amorphous In₂O₃, one of the two charges would in time give its carrier to those bands. It stays at the defect here, since this thin cell's gap is wider or its own atoms hold it."], "conventions": "Edges, levels and orbitals count from each functional's own valence edge of amorphous In₂O₃, where that layer comes nearest to the defect. A formation energy has the Fermi level there, and exchanges atoms with H₂ molecules. Atoms keep their numbers in the clean stack. The near atoms' places count from the defect's centre, with z across the layers. Each is at its periodic image nearest that, so a bond may cross the cell's edge. An IAO charge is an atom's charge in our DFT code's intrinsic atomic orbitals. A distortion includes any shift of whole layers against each other, which so small a cell can exaggerate.", "band_edges_eV": {"HSE06": {"amorphous In₂O₃": {"valence": 0.0, "conduction": 2.04}, "amorphous HfO₂": {"valence": -0.28, "conduction": 5.27}}, "HISS": {"amorphous In₂O₃": {"valence": 0.0, "conduction": 2.96}, "amorphous HfO₂": {"valence": -0.31, "conduction": 6.05}}, "TASK": {"amorphous In₂O₃": {"valence": 0.0, "conduction": 2.02}, "amorphous HfO₂": {"valence": -0.29, "conduction": 5.03}}, "r²SCAN": {"amorphous In₂O₃": {"valence": 0.0, "conduction": 1.12}, "amorphous HfO₂": {"valence": -0.28, "conduction": 4.16}}}, "lowest held charges as the Fermi level rises through the gap of amorphous In₂O₃": {"HSE06": ["+1"], "HISS": ["+1"], "TASK": ["+1"], "r²SCAN": ["+1"]}, "charge_transition_levels": [{"charges": "+1/−1", "eV": {"HSE06": 3.67, "HISS": 4.21, "TASK": 3.01, "r²SCAN": 2.86}, "against amorphous In₂O₃": {"over the conduction edge": ["HSE06", "HISS", "TASK", "r²SCAN"]}, "in_HSE06": {"both_charges_can_be_the_lowest": true, "mass_weighted_distortion_angstrom_root_u": 21.3, "note": "The two charges differ in their bonds, so the distortion and any relaxation energy include that rebonding, which may have a barrier.", "from the edges of amorphous In₂O₃, eV": {"over_valence": 3.67, "under_conduction": -1.63}, "from the edges of amorphous HfO₂, eV": {"over_valence": 3.95, "under_conduction": 1.6}, "eV in a cell of twice the area": 3.55}}], "charge_states": [{"charge": "+1", "formation_energy_eV": {"HSE06": -3.4, "HISS": -4.09, "r²SCAN": -2.49}, "in_HSE06": {"net_spin_moment_mu_B": 0, "atoms": [{"atom": "H251", "bonds_angstrom": {"O197": 0.982}, "iao_charge": 0.37}, {"atom": "O129", "bonds_angstrom": {"Hf169": 2.071, "Hf166": 2.084, "Hf147": 2.155}, "bond_angles_degrees": [105.9, 114.6, 132.8], "iao_charge": -0.76, "iao_charge_in_the_clean_stack": -0.78}, {"atom": "Hf131", "bonds_angstrom": {"O180": 2.005, "O218": 2.026, "O123": 2.056, "O177": 2.086, "O171": 2.181, "O56": 2.4}, "iao_charge": 1.58, "iao_charge_in_the_clean_stack": 1.6}, {"atom": "Hf139", "bonds_angstrom": {"O237": 2.009, "O113": 2.045, "O107": 2.064, "O197": 2.075, "O243": 2.311, "O220": 2.351, "O250": 2.616}, "iao_charge": 1.66, "iao_charge_in_the_clean_stack": 1.65}, {"atom": "O224", "bonds_angstrom": {"Hf145": 2.13, "Hf149": 2.157, "In31": 2.171}, "bond_angles_degrees": [88.0, 96.7, 157.6], "iao_charge": -0.85, "iao_charge_in_the_clean_stack": -0.84}, {"atom": "Hf166", "bonds_angstrom": {"O177": 2.037, "O183": 2.08, "O174": 2.082, "O129": 2.084, "O204": 2.203, "O68": 2.207, "O98": 2.302}, "iao_charge": 1.5, "iao_charge_in_the_clean_stack": 1.5}, {"atom": "O197", "bonds_angstrom": {"H251": 0.982, "Hf139": 2.075, "Hf141": 2.133}, "bond_angles_degrees": [105.0, 116.2, 120.5], "iao_charge": -0.73, "iao_charge_in_the_clean_stack": -0.74}, {"atom": "Hf169", "bonds_angstrom": {"O186": 1.969, "O212": 1.998, "O129": 2.071, "O93": 2.137, "O98": 2.296, "O124": 2.314}, "iao_charge": 1.53, "iao_charge_in_the_clean_stack": 1.53}], "new_bonds_angstrom": {"Hf139–O220": 2.35, "Hf139–O250": 2.62, "O197–H251": 0.98}, "broken_bonds_angstrom": {"O129–Hf131": 3.09, "Hf139–O224": 3.34, "Hf166–O197": 3.22, "Hf169–O183": 3.28}, "largest_move_of_a_host_atom_angstrom": {"within 5 Å": 0.76, "beyond": 0.34}, "included_correction_for_periodic_images_eV": 0.04, "near_atoms_angstrom": {"H251": [0.0, 0.0, 0.0], "O197": [0.57, -0.51, -0.62], "O224": [-1.32, 1.06, 0.31], "O243": [-1.85, -1.58, -0.19], "Hf139": [-0.7, -1.13, -2.14], "O183": [2.19, -0.38, 1.3], "O204": [1.23, 2.05, 1.37], "Hf141": [1.93, -1.98, 0.13], "Hf145": [-0.17, 2.84, 0.13], "Hf149": [-2.75, -0.31, 1.15], "O68": [1.83, 2.51, -0.99], "O107": [0.79, -0.17, -3.2], "O237": [-2.05, 0.29, -2.59], "Hf166": [3.05, 1.28, 0.39], "Hf134": [1.46, 0.84, 2.94], "In31": [-2.8, 1.57, -1.2], "O59": [0.71, -0.97, 3.29], "O250": [1.34, -2.73, -1.79], "O174": [3.5, 0.35, -1.42], "O113": [-1.28, -3.09, -2.15], "O218": [-3.74, 1.51, 1.83], "O98": [3.44, 1.38, 2.66], "O220": [-1.45, -1.47, -4.34], "O129": [4.8, 0.22, 0.8], "O93": [-4.35, -1.39, 1.95], "O177": [4.12, 3.01, 0.44], "O56": [-4.55, 2.71, -1.07], "Hf147": [5.28, -0.83, -1.02], "O186": [3.89, -1.52, 3.63], "Hf169": [5.1, -0.21, 2.8], "Hf131": [-4.97, 3.02, 1.28], "O171": [-3.63, 3.85, 2.78], "O180": [-4.18, 4.64, 0.41], "O124": [-4.67, -1.32, 4.42], "O123": [4.95, 3.73, 2.87], "O212": [5.45, 1.16, 4.21]}}, "change of HSE06's formation energy in a cell of twice the area, eV": 0.1, "higher_forms_without_the_electronic_search": {"HSE06": [{"eV_higher": 0.11, "net_spin_moment_mu_B": 0, "new_bonds_angstrom": {"Hf139–O220": 2.51, "Hf139–O250": 2.46, "O224–H251": 1.02}, "broken_bonds_angstrom": {"In24–O61": 2.79, "Hf139–O224": 3.31, "Hf166–O197": 3.23, "Hf169–O183": 3.14}}], "r²SCAN": [{"eV_higher": 0.1, "net_spin_moment_mu_B": 0, "new_bonds_angstrom": {"Hf139–O220": 2.58, "Hf139–O250": 2.43, "O224–H251": 1.03}, "broken_bonds_angstrom": {"In24–O61": 2.76, "Hf139–O224": 3.3, "Hf166–O197": 3.2, "Hf169–O183": 3.09}}, {"eV_higher": 0.22, "net_spin_moment_mu_B": 0, "new_bonds_angstrom": {"O197–H251": 0.98}, "broken_bonds_angstrom": {"O129–Hf147": 2.94, "Hf166–O197": 3.03}}, {"eV_higher": 0.34, "net_spin_moment_mu_B": 0, "new_bonds_angstrom": {"Hf139–O220": 2.4, "Hf139–O250": 2.46, "Hf169–O218": 2.73, "O243–H251": 1.0}, "broken_bonds_angstrom": {"In24–O61": 2.95, "O129–Hf131": 3.02, "Hf139–O224": 3.7, "Hf139–O243": 3.15, "Hf166–O197": 3.54, "Hf169–O183": 3.3}}]}}, {"charge": "−1", "formation_energy_eV": {"HSE06": 3.94, "HISS": 4.34, "r²SCAN": 3.23}, "in_HSE06": {"net_spin_moment_mu_B": 0, "atoms": [{"atom": "H251", "bonds_angstrom": {"In24": 1.932, "Hf145": 2.122, "Hf139": 2.218}, "bond_angles_degrees": [107.6, 115.2, 120.9], "iao_charge": -0.26}, {"atom": "In13", "bonds_angstrom": {"O60": 2.055, "O185": 2.078, "O56": 2.107, "O84": 2.113, "O174": 2.163}, "iao_charge": 1.18, "iao_charge_in_the_clean_stack": 1.19}, {"atom": "O90", "bonds_angstrom": {"In38": 2.085, "In1": 2.1, "Hf146": 2.216}, "bond_angles_degrees": [105.9, 107.9, 109.9], "iao_charge": -0.84, "iao_charge_in_the_clean_stack": -0.81}, {"atom": "In24", "bonds_angstrom": {"H251": 1.932, "O107": 2.076, "O202": 2.09, "O68": 2.209, "O84": 2.214}, "iao_charge": 1.15, "iao_charge_in_the_clean_stack": 1.22}, {"atom": "O61", "bonds_angstrom": {"In5": 2.129, "In7": 2.242, "In51": 2.354, "In12": 2.357}, "bond_angles_degrees": [89.7, 94.8, 101.0, 101.6, 124.1, 136.7], "iao_charge": -0.83, "iao_charge_in_the_clean_stack": -0.83}, {"atom": "O174", "bonds_angstrom": {"Hf166": 2.097, "Hf147": 2.158, "In13": 2.163}, "bond_angles_degrees": [94.2, 108.3, 124.9], "iao_charge": -0.82, "iao_charge_in_the_clean_stack": -0.8}, {"atom": "In51", "bonds_angstrom": {"O111": 2.113, "O109": 2.154, "O121": 2.172, "O128": 2.175, "O61": 2.354, "O127": 2.468}, "iao_charge": 1.24, "iao_charge_in_the_clean_stack": 1.25}, {"atom": "O83", "bonds_angstrom": {"In52": 2.183, "In37": 2.226, "In32": 2.229, "In11": 2.332}, "bond_angles_degrees": [89.9, 91.3, 93.6, 104.7, 106.4, 161.2], "iao_charge": -0.82, "iao_charge_in_the_clean_stack": -0.81}], "new_bonds_angstrom": {"In13–O174": 2.16, "In24–H251": 1.93, "In51–O61": 2.35, "Hf139–H251": 2.22, "Hf145–H251": 2.12}, "broken_bonds_angstrom": {"In13–O90": 3.14, "In24–O61": 3.06, "In24–O174": 2.8, "In51–O83": 2.86, "O98–Hf169": 2.88, "O129–Hf147": 3.16, "Hf166–O197": 2.97}, "largest_move_of_a_host_atom_angstrom": {"within 5 Å": 0.76, "beyond": 0.7}, "localised_orbitals": [{"eV": 0.46, "spin": "both", "filling": 1.0, "share_on_the_near_atoms": 0.84, "largest_shares": {"H251": 0.34, "O107": 0.16, "O191": 0.08, "O68": 0.06}}], "included_correction_for_periodic_images_eV": 0.02, "near_atoms_angstrom": {"O197": [1.0, -0.54, -0.33], "O224": [-1.43, 0.89, -0.06], "Hf139": [-0.62, -0.69, -1.48], "H251": [0.05, 1.41, -1.78], "O204": [1.03, 1.7, 1.21], "O243": [-1.81, -1.62, 0.07], "Hf145": [-0.19, 2.68, -0.1], "Hf141": [2.1, -1.99, 0.27], "Hf149": [-2.8, -0.26, 1.16], "O107": [0.8, -0.48, -3.08], "O183": [2.88, -0.41, 1.62], "Hf134": [1.4, 0.85, 2.95], "O68": [1.97, 2.59, -0.95], "O237": [-2.08, 0.2, -2.69], "Hf166": [3.09, 1.4, 0.51], "O59": [0.76, -1.04, 3.21], "In24": [1.71, 1.36, -2.77], "In31": [-2.98, 1.54, -1.43], "O174": [3.8, 0.39, -1.18], "O202": [1.52, 3.16, -3.8], "In12": [0.61, -1.13, -5.02], "O84": [3.58, 1.21, -3.94], "O56": [-4.67, 2.64, -1.1], "Hf147": [5.4, -1.06, -1.17], "In38": [-1.91, 4.16, -3.28], "In13": [4.9, 1.81, -2.4], "O185": [-5.01, 0.13, -2.95], "O60": [4.17, 3.72, -2.22], "O61": [1.47, 0.92, -5.79], "In5": [0.51, 2.8, -5.52], "O90": [-3.97, 3.86, -3.44], "Hf146": [-4.93, 4.74, -1.65], "O111": [0.86, -1.53, -7.05], "In7": [3.5, 1.8, -6.16], "O128": [-0.45, 2.05, -7.35], "In51": [0.79, 0.37, -7.97], "In1": [-4.72, 4.92, -5.09], "O121": [2.33, 1.89, -8.18], "In11": [0.86, 3.42, -8.48], "O127": [2.57, -1.06, -8.92], "O109": [-0.32, -0.76, -9.44], "O83": [0.02, 2.04, -10.17], "In52": [-1.9, 3.09, -10.13], "In32": [-0.81, 0.26, -11.22], "In37": [1.23, 3.15, -11.67]}}, "change of HSE06's formation energy in a cell of twice the area, eV": -0.14, "higher_forms_without_the_electronic_search": {"HSE06": [{"eV_higher": 0.26, "net_spin_moment_mu_B": 0, "new_bonds_angstrom": {"O95–Hf165": 2.21, "O119–Hf164": 2.29, "Hf149–O219": 2.46, "Hf149–H251": 1.98, "Hf164–H251": 2.12}, "broken_bonds_angstrom": {"O129–Hf147": 2.84, "Hf135–O187": 2.89, "Hf149–O224": 2.88}}], "r²SCAN": [{"eV_higher": 0.09, "net_spin_moment_mu_B": 0, "new_bonds_angstrom": {"O95–Hf165": 2.2, "O119–Hf164": 2.29, "Hf138–O215": 2.66, "Hf149–O219": 2.47, "Hf149–H251": 1.97, "Hf164–H251": 2.12}, "broken_bonds_angstrom": {"Hf135–O187": 2.9, "Hf149–O224": 2.84, "Hf168–O244": 3.16}}, {"eV_higher": 0.42, "net_spin_moment_mu_B": 0, "new_bonds_angstrom": {"In13–O174": 2.2, "In24–O197": 2.35, "In51–O61": 2.35, "Hf139–O250": 2.47, "Hf139–H251": 1.94, "Hf141–H251": 1.89}, "broken_bonds_angstrom": {"In24–O61": 3.18, "In51–O83": 2.76, "O129–Hf131": 3.08, "Hf169–O183": 3.07}}, {"eV_higher": 0.51, "net_spin_moment_mu_B": 0, "new_bonds_angstrom": {"In13–O174": 2.23, "Hf139–O250": 2.59, "Hf139–H251": 2.0, "Hf141–H251": 1.89}}, {"eV_higher": 0.54, "net_spin_moment_mu_B": 0, "new_bonds_angstrom": {"In13–O174": 2.24, "In31–H251": 2.05, "Hf131–H251": 2.11, "Hf149–H251": 2.17, "Hf169–O218": 2.1}, "broken_bonds_angstrom": {"In13–O90": 2.8, "O129–Hf131": 3.16, "Hf169–O183": 3.01}}]}}], "charges_tried_and_not_held": {"HSE06": {"0": "an electron lay in the stack's own empty states, wholly or in part"}, "r²SCAN": {"0": "an electron lay in the stack's own empty states, wholly or in part"}}, "agreement_of_the_functionals": {"formation_energies_of_one_sign": "2 of 2"}, "run_times": ["r²SCAN relaxation in our DFT code, 24 runs (250 to 251 atoms): 114 to 1,912 s each on 16 vCPUs (AMD EPYC, Intel Xeon).", "search of the defect's forms with the learned potential PET-MAD, 2 runs (251 atoms): 341 to 393 s each on 16 vCPUs (AMD EPYC).", "r²SCAN single point with a search for lower states in our DFT code, 4 runs (250 to 251 atoms): 163 to 506 s each on 32 vCPUs (AMD EPYC, Intel Xeon).", "r²SCAN rough single points on the proposed forms in our DFT code, 5 runs (251 atoms): 155 to 342 s each on 16 vCPUs (AMD EPYC, Intel Xeon).", "relaxations with a learned potential, and not DFT, 4 runs (251 atoms): 10 to 17 s each on one shared H100.", "HSE06 relaxation in our DFT code (250 atoms): 29 s on one H200.", "HSE06 single point with a search for lower states in our DFT code (250 atoms): 55 s on one H200.", "HSE06 relaxation in our DFT code, 6 runs (251 atoms): 366 to 4,815 s each on 32 vCPUs (AMD EPYC).", "HSE06 single point with a search for lower states in our DFT code, 2 runs (251 atoms): 61 to 69 s each on one H100.", "HISS single point with a search for lower states in our DFT code, 2 runs (251 atoms): 82 to 83 s each on one H100.", "HISS single point with a search for lower states in our DFT code (250 atoms): 83 s on one H200.", "TASK single point with a search for lower states in our DFT code, 2 runs (251 atoms): 18 to 19 s each on one H100.", "TASK single point with a search for lower states in our DFT code (250 atoms): 154 s on 32 vCPUs (AMD EPYC).", "r²SCAN relaxation in our DFT code (250 atoms): 17 s on one H100.", "HSE06 relaxation in our DFT code (500 atoms): 877 s on 60 vCPUs (Intel Xeon).", "HSE06 relaxation in our DFT code, 2 runs (501 atoms): 74 to 100 s each on one H100."]}